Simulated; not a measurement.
{"formula": "NbAs", "space_group": "I4_1md", "property": "core-level binding energy in X-ray photoemission", "of": {"line": "As 3d5/2"}, "method": {"name": "HSE06 without the valence electrons' spin–orbit coupling, with a core electron lifted to the Fermi level on one atom in a supercell of 36 atoms, and the valence electrons relaxed (ΔSCF)", "program": "our DFT code", "known_error": "In our tests without moments, this calculation in HSE06 put 15 measured lines of elements past Ti too low by 0.4 to 2.8 eV, so only differences between one element's crystals should be set against measurements."}, "notes": ["The energies are the calculation's own, with no measured line to set their scale. In the supercell, our DFT code's search for a lower state of the electrons was off. Satellites, vibrations and surfaces are left out."], "caution": "Some of these results are doubtful; see the notes after them.", "values": {"binding_energy_from_the_fermi_level_eV": 40.55, "counted_from": "the Fermi level"}, "structure": {"cell": {"a": 3.458, "c": 11.763}, "sites": [["Nb", "4a", 0, 0, 0], ["As", "4a", 0, 0, 0.4178]], "relaxed_in": "r²SCAN", "starting_structure": "a measured one from the Crystallography Open Database"}, "ground_state": {"method": "r²SCAN", "program": "our DFT code", "energy_above_hull_meV_per_atom": 0, "magnetic_order": "none"}, "notes_on_the_results": {"notes": ["The crystal has few states at the Fermi level, so the lifted electron may raise that level in the supercell, and the energy with it. In r²SCAN such crystals' lines lay up to 0.8 eV above those with the electron taken out.", "The same calculation in plain r²SCAN gives 41.38 eV. Part of that difference is the core's own, and alike in all of the element's crystals.", "The remaining notes are on the crystal's structure and ground state.", "Only estimates put some other structures of this formula higher, so one may still be lower. They rest partly on a stored DFT result in ABINIT's r²SCAN, shifted by a fit to the scale of our DFT code's r²SCAN, and partly on a structure that a learned potential relaxed, and DFT didn't.", "The ground state's bands, in r²SCAN, touch or overlap only slightly, and that functional can close a real gap."]}, "run_times": {"this_property": ["Our DFT code, HSE06 single point (4 atoms, 400 k-points): 75 s on 16 vCPUs (AMD EPYC).", "Our DFT code, HSE06 ΔSCF core-level binding energy from a ground state and a spin-polarised core-hole run (36 atoms, 45 k-points): 21 min on 32 vCPUs (AMD EPYC).", "Our DFT code, r²SCAN single point (4 atoms, 405 k-points): 10 s on 4 vCPUs (AMD EPYC).", "Our DFT code, r²SCAN ΔSCF core-level binding energy from a ground state and a spin-polarised core-hole run (36 atoms, 45 k-points): 1.7 min on 16 vCPUs (AMD EPYC).", "Together these used 12 vCPU-hours."]}}